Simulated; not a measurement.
{"formula": "Cs3PtP2", "space_group": "C2/c", "property": "orbital make-up of the electronic states", "method": {"name": "r²SCAN+rVV10, with Löwdin's projections of the states", "program": "our DFT code", "known_error": "In our tests on 61 crystals, our DFT code and VASP agreed within 0.05 eV on a centre and 1 point on a share nine times in ten, but another choice of orbitals often changes a share by 10 to 60% of itself, and typically moves a centre by 0.1 eV, or by 0.3 for an early metal's d and 0.7 for a metal's p."}, "notes": ["Our DFT code projects the states on free atoms' orbitals, made orthogonal by Löwdin's method, and our own script averages over energy, so counts and shares are approximate.", "A shell's centre is the mean energy of the middle 80% of its filled states, over all its element's atoms, and its marks are the means around their 10% and 90% points. Its count includes its share of the bonds, so a formally empty shell has one too.", "Energies are from the Fermi level, and states are counted down to −12 eV, or −17 for Cs 5p and P 3p. A shell may have gaps between its marks, so its centre is a mean and needn't be a level. Weight in a distant band can pull a mark far out, and the centre too.", "Densities of states are of both spins, and are converged to about 5%, except beside narrow peaks and in dips. Those at the Fermi level are averaged over about 0.1 eV, so beside a steep edge they take in its tail.", "The empty d shell of Cs isn't projected on, though those of Ca, Sr and Ba are. So the other atoms' figures take in part of that weight, and can read up to about a fifth higher than they would beside one of those three.", "The rest of the states lies in shells that aren't named, such as most elements' outer s, or in no orbital, as between the atoms. Most metals' empty p shells aren't projected on, so their neighbours' counts and shares take in part of that weight.", "These states are calculated without spin–orbit coupling, which would split Cs 5p and Pt 5d."], "caution": "The crystal's structure or ground state is in some doubt; see the notes after the results.", "structure": {"cell": {"a": 10.381, "b": 10.4, "c": 7.555, "beta": 95.06}, "sites": [["Cs", "4e", 0, 0.1077, 0.25], ["Cs", "8f", 0.1651, 0.4346, 0.4705], ["Pt", "4e", 0, 0.7666, 0.25], ["P", "8f", 0.2107, 0.2374, 0.8625]], "relaxed_in": "r²SCAN+rVV10", "starting_structure": "a calculated one from the Alexandria database"}, "values": {"filled_shells": {"Cs 5p": {"electrons_per_atom": 5.9, "centre_eV": -10.32, "lower_mark_eV": -11.1, "upper_mark_eV": -9.8}, "Pt 5d": {"electrons_per_atom": 9.2, "centre_eV": -2.78, "lower_mark_eV": -4.5, "upper_mark_eV": -1.9}, "P 3p": {"electrons_per_atom": 4.0, "centre_eV": -2.94, "lower_mark_eV": -7.2, "upper_mark_eV": -0.7}}, "states_at_the_fermi_level_per_eV_per_atom": 0.13, "mean_states_per_eV_per_atom_in_ranges_from_the_fermi_level": {"−1.5 to 0 eV": 0.36, "−0.3 to 0 eV": 0.17, "0 to 0.3 eV": 0.18, "0 to 1.5 eV": 0.34}, "shares_at_the_fermi_level_percent": {"P 3p": 60, "Pt 5d": 18, "the rest": 22}, "states_at_the_fermi_level_per_eV_per_atom_of_its_element": {"Pt 5d": 0.14, "P 3p": 0.23}}, "ground_state": {"method": "r²SCAN+rVV10", "program": "our DFT code", "energy_above_hull_meV_per_atom": 40, "magnetic_order": "none"}, "notes_on_the_results": {"notes": ["Within 1.5 eV of the Fermi level the density of states, per eV and atom and averaged over about 0.1 eV, is highest (0.80) at the upper end of that range. Within 1.5 eV of the Fermi level it is lowest (0.084) at +0.80 eV.", "The remaining notes are on the crystal's structure and ground state.", "The ground state's bands, in r²SCAN+rVV10, touch or overlap only slightly, and that functional can close a real gap."]}, "run_times": {"this_property": ["Our DFT code, r²SCAN+rVV10 single point with density of states (12 atoms, 5×5×5 k-mesh, 9×9×9 k-mesh for the density of states): 58 s on 16 vCPUs (Intel Xeon)."]}}